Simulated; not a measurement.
{"formula": "SrHf0.25Ru0.75O3", "space_group": "I4/mcm", "property": "random alloy", "of": {"alloy": "SrHf1-xRuxO3", "x": 0.75}, "method": {"name": "r²SCAN on a special quasirandom cell of 80 atoms, at 0 K and without the entropy of mixing", "program": "The DFT code, and icet 4.0 for the arrangement", "known_error": "We have no test on such alloys, and in our tests on eight alloys of two metals, the mixing energy missed the measured or fitted one by 17 meV per atom on average, and by 48 in Cu–Au."}, "notes": ["In our tests two codes' mixing energies differed by up to 1.3 meV per atom, which here would be 0.03 eV in the interaction parameter.", "In our tests on metals, r²SCAN made strong magnets' moments 14% too large on average, and gave moments to many that have no magnetic order, which can also shift a mixing energy.", "Without a U, r²SCAN's gap in a compound with moments on an open d shell can be several times too narrow, or missing.", "Spin–orbit coupling is left out, though it is strong on Ru, and can change or remove the moments, and with them the order and any gap.", "The cell holds only 4 Hf atoms, so it is a rough stand-in for a random alloy.", "The distances are means over each shared site's 6 nearest atoms in the structure that is given, and leave out any bond that the cell has formed since.", "The formation energy is relative to fcc Sr (ferromagnetic in r²SCAN, unlike the real metal; the moments lower that metal by about 8 meV per Sr atom), hcp Ru, hcp Hf and O₂ molecules."], "caution": "Some of these results are doubtful; see the notes after them.", "values": {"mixing_energy_meV_per_atom": -4.9, "interaction_parameter_eV_per_shared_site": -0.13, "formation_energy_eV_per_atom": -2.451, "net_spin_moment_μB_per_atom": 0.3, "mean_sizes_of_spin_moments_in_atomic_spheres_μB": {"Ru": 1.12, "O": 0.12}, "density_g_per_cm3": 6.8, "volume_Å3_per_atom": 12.5, "volume_above_vegards_law_percent": 0.0, "mean_lengths_of_the_given_structures_bonds_Å": {"Hf–O": 2.05, "Ru–O": 1.99}}, "structure": {"cell": {"a": 5.614, "c": 7.935}, "sites": [["Sr", "4b", 0, 0.5, 0.25], [{"Hf": 0.25, "Ru": 0.75}, "4c", 0, 0, 0], ["O", "4a", 0, 0, 0.25], ["O", "8h", 0.2232, 0.7232, 0]], "relaxed_in": "r²SCAN", "starting_structure": "one between the relaxed SrHfO3 and SrRuO3, both begun in the structure of SrHfO3, which is a calculated one from the Materials Project"}, "ground_state": {"method": "r²SCAN", "program": "dft", "energy_above_hull_meV_per_atom": 1}, "notes_on_the_results": {"notes": ["The cell didn't keep the structure that is given, since the atoms of one kind of site moved 0.23 Å together, so its values are those of a distorted form.", "The cell has no gap in r²SCAN, so HSE06 wasn't run.", "By a learned potential, SrHfO3 would distort in this structure and gain 6 meV per atom. Its energy and volume leave that out, while the alloy's cell was free to distort, so the mixing energy may be too low, and the departure from Vegard's law may be the distortion's.", "By a learned potential, SrRuO3 would distort in this structure and gain 6 meV per atom. Its energy and volume leave that out, while the alloy's cell was free to distort, so the mixing energy may be too low, and the departure from Vegard's law may be the distortion's.", "Among measured and predicted phases the hull is of SrRuO3 (Pnma) and SrHfO3 (Pnma), and lies 6 meV per atom below the end members in this structure, from which the mixing energy is taken.", "The mixing energy takes the end members on the cell's own k-points, and would be −4.9 meV per atom with them on their usual meshes. In our tests on small cells of metals, the k-points left errors of up to 4 meV per atom in the mixing energy.", "The cell's spins were started in the ferromagnetic order that was found for SrRuO3. No other start was tried, so a lower state may exist, and a real alloy's spins may be disordered. The mixing energy is taken from each end member's own lowest state, which for SrHfO3 has no moments.", "The structure is the supercell's average, in SrHfO3's symmetry, and the atoms lie up to 0.37 Å from its sites. A learned potential took the relaxation's first steps, and DFT finished it."]}, "run_times": {"this_property": ["r²SCAN single point, 3 runs (10 atoms): from 6 s (75 k-points) to 22 s (75 k-points, spin-polarised) on 4 vCPUs, summing to 44 s.", "r²SCAN relaxation (10 atoms, 75 k-points, 5 steps): 9 s on 4 vCPUs (Intel Xeon Platinum 8488C).", "r²SCAN single point with band energies, 2 runs (10 atoms, 75 k-points): 4 s (bands at 17 k-points) and 6 s (bands at 60 k-points) on 4 vCPUs (AMD EPYC 9R45).", "r²SCAN+SOC single point with band energies, 2 runs (10 atoms, 75 k-points): 19 s (bands at 10 k-points) and 26 s (with a search for the band edges over many further k-points) on 4 vCPUs (Intel Xeon).", "The learned potential PET-MAD, first guess at the structure, which DFT may not use (10 atoms): 11 s on 4 vCPUs (AMD EPYC).", "r²SCAN single point, 11 runs: from 5 s (10 atoms, 144 k-points, light settings) to 18 s (10 atoms, 9×9×9 k-mesh, spin-polarised) on 4 vCPUs (AMD EPYC), summing to 2.1 min.", "r²SCAN single point, 6 runs (spin-polarised): from 11 s (20 atoms, 108 k-points, light settings) to 11 min (80 atoms, 5×5×5 k-mesh) on 16 vCPUs (AMD EPYC), summing to 13 min.", "r²SCAN relaxation, 7 runs (spin-polarised): from 12 s (10 atoms, 7×7×7 k-mesh, 7 steps) to 13 min (80 atoms, 60 k-points, 7 steps) on 16 vCPUs (AMD EPYC), summing to 15 min.", "r²SCAN single point with band energies (10 atoms, 9×9×9 k-mesh, bands at 163 k-points, spin-polarised): 16 s on 16 vCPUs (AMD EPYC).", "r²SCAN single point with band energies (10 atoms, 9×9×9 k-mesh, bands at 3 k-points, spin-polarised): 18 s on 4 vCPUs (AMD EPYC).", "The learned potential PET-OMat, relaxations of the shaken end members, with the choice of their supercell (80 atoms): 86 s on 4 vCPUs (AMD EPYC).", "icet and the learned potential PET-OMat, search for a special quasirandom structure, and its relaxation to start DFT from (80 atoms): 58 s on 4 vCPUs (AMD EPYC).", "Together these used 8.0 vCPU-hours.", "Of these, the runs added for a random alloy's supercell (methods run: r²SCAN, a learned potential) used 8.0 vCPU-hours.", "A calculation may also rest on runs that weren't added for it.", "Its runs, timed or not, include those on its pure end members."]}}